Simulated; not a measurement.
{"formula": "BiAsSe3", "space_group": "P2_1/m", "property": "electronic permittivity and Born charges", "method": {"name": "HSE06 perturbation theory, with the ions held, on the structure from r²SCAN+rVV10", "program": "dft", "known_error": "In our tests of HSE06 on 19 crystals without moments, the electronic permittivity was typically 2% from the measured one, and at worst 35% too low."}, "notes": ["The remaining notes are on the crystal's structure and ground state.", "The ground state's two gaps alone don't show whether spin–orbit coupling has inverted the bands.", "Without spin–orbit coupling, the gap in r²SCAN+rVV10 of a compound of Pb, Bi or Po can be far wider than the real one, as it is in PbTe and Bi₂Te₃.", "With spin–orbit coupling a gap in r²SCAN+rVV10 is usually too narrow, unless the bands are inverted, so it needn't be nearer the real one than the gap without."], "caution": "Some of these results are doubtful; see the notes after them.", "structure": {"cell": {"a": 6.305, "b": 3.93, "c": 10.842, "beta": 96.2}, "sites": [["Bi", "2e", 0.1861, 0.25, 0.1335], ["As", "2e", 0.2596, 0.25, 0.4812], ["Se", "2e", 0.577, 0.25, 0.3692], ["Se", "2e", 0.7568, 0.25, 0.055], ["Se", "2e", 0.9303, 0.25, 0.6738]], "relaxed_in": "r²SCAN+rVV10", "starting_structure": "a calculated one from the Alexandria database"}, "values": {"electronic_permittivity": null, "refractive_index": null, "principal_refractive_indices": null, "birefringence": null, "reflectance_below_the_gap": null, "electronic_polarisability_Å3_per_formula_unit": null, "electronic_permittivity_tensor": null, "born_charges_e": null}, "ground_state": {"method": "r²SCAN+rVV10", "program": "dft", "energy_above_hull_meV_per_atom": 66, "magnetic_order": "none"}, "notes_on_the_results": {"notes": ["Those differ slightly, which adds to the error of any difference between the runs, and can by itself fail a check.", "The numbers that follow are only as calculated, and are too unsure to count as results. The response to a field didn't converge with the k-points of our usual mesh, and no finer one was run.", "Electronic permittivity ε∞, with the ions held: 19.44 along b, and from 9.63 to 16.19 in the plane of a and c, with a mean of 15.09. Well below the gap and above the vibrations, the mean gives a refractive index of 3.884, and the birefringence is 1.305.", "Born charges in e, as means over directions: Bi +5.55 (principal values +1.97, +6.47 and +8.22), As +5.24 (principal values +2.17, +4.65 and +8.90), Se1 −2.88 (principal values −4.18, −3.16 and −1.29), Se2 −3.15 (principal values −4.12, −3.66 and −1.66), Se3 −4.77 (principal values −7.53, −5.08 and −1.68).", "Where the gap without exact exchange is narrow or closed, as it is here, HSE06's electronic permittivity can be far off.", "Spin–orbit coupling more than halves the gap in r²SCAN+rVV10, so these values, which leave it out, may be far off.", "The structure's stability wasn't tested in HSE06. In r²SCAN+rVV10 a vibration at Γ is imaginary, at 70i cm⁻¹."]}, "run_times": {"this_property": ["HSE06 single point (10 atoms, 36 k-points): 14 s on 16 vCPUs (AMD EPYC).", "HSE06 DFPT permittivity and Born charges with their ground state (10 atoms, 36 k-points): 29 min on 32 vCPUs (AMD EPYC).", "r²SCAN DFPT permittivity and Born charges with their ground state (10 atoms, 36 k-points): 3.2 min on 16 vCPUs (Intel Xeon).", "r²SCAN DFPT permittivity and Born charges with their ground state (10 atoms, 80 k-points, 576-point k-mesh for the density and further k-points of its own for the field's response): 3.6 min on 16 vCPUs (AMD EPYC).", "Together these used 18 vCPU-hours."]}}